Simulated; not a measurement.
{"formula": "CaGaO(BO3)", "space_group": "Ccc2", "property": "point defect", "of": {"defect": "interstitial O"}, "method": {"name": "r²SCAN supercell at one k-point, searched from several starting structures in PBEsol, relaxed in VASP, given its energies by single points in our DFT code, corrected for its size, and set against HSE06's band edges", "program": "VASP 6.6.1 for the supercells' structures, with our DFT code for their energies, our DFT code for the band edges and the permittivity, our DFT code for the search for higher spins, and pydefect 0.10.1 for the correction", "known_error": "This sort of defect wasn't checked systematically, but donors' levels deeper than 0.1 eV were 0.4 eV from measured ones on average, and anion vacancies' 0.6 eV; formation energies were 0.5 eV off for Schottky and Frenkel pairs, nearly all in halides, and a like calculation of neutral oxygen vacancies was 0.8 eV off. All those tests but the oxygen vacancies' had VASP's energies for the supercells, and not our DFT code's. For those energies the cells weren't relaxed again in our DFT code, which would usually change the energies only slightly. A capture's relaxation and emission peak are more sensitive to that."}, "notes": ["Charges from +2 to −2 were calculated, in a supercell of 84 atoms whose images lie 10.2 Å apart. There, at one mean-value k-point, away from Γ, VASP relaxed 16 defect structures with PBEsol, and then, with r²SCAN, the best at each charge that the defect held. A relaxation stops, often at its first step in the second functional, once it is predicted to gain under 4 meV more in the first or 8 meV in the second, and that gain is counted. One that runs out of steps may have up to 50 meV left. The size correction (after Kumagai and Oba) uses a static permittivity of 5.7 to 8.0 by axis.", "The remaining notes are on the crystal's structure and ground state.", "The gap in r²SCAN is typically 20 to 30% too narrow, by our tests."], "structure": {"cell": {"a": 8.302, "b": 15.485, "c": 5.846}, "sites": [["Ca", "8d", 0.1421, 0.0909, 0], ["Ga", "8d", 0.0178, 0.2941, 0.2731], ["B", "8d", 0.24, 0.3917, 0.5401], ["O", "8d", 0.0368, 0.2288, 0.0182], ["O", "8d", 0.129, 0.0569, 0.5735], ["O", "8d", 0.1528, 0.3701, 0.7333], ["O", "8d", 0.1971, 0.3641, 0.3229]], "relaxed_in": "r²SCAN", "starting_structure": "a measured one from the Crystallography Open Database"}, "values": {"host_band_gap_eV": 5.86, "stable_charges": null, "transition_levels": [{"charges": "+1/0", "above_valence_band_eV": 1.61, "below_conduction_band_eV": 4.24}, {"charges": "0/-1", "above_valence_band_eV": 3.09, "below_conduction_band_eV": 2.76}, {"charges": "-1/-2", "above_valence_band_eV": 3.22, "below_conduction_band_eV": 2.64}], "formation_energy_with_fermi_level_at_valence_band_top_eV": {"+1": 1.06, "0": 2.68, "-1": 5.77, "-2": 8.99}, "formation_energy_with_fermi_level_in_mid_gap_eV": 2.68, "growth_for_these_energies": {"favours_the_defect": "most", "chemical_potentials_from_elements_at_0_K_eV": {"O": -1.1}, "in_equilibrium_with": ["the phases into which the crystal would decompose, in its place", "O₂ gas at 1000 K and 1 bar"]}, "opposite_growth": {"chemical_potentials_from_elements_at_0_K_eV": {"O": -3.36}, "in_equilibrium_with": ["the phases into which the crystal would decompose, in its place", "solid Ga₂O₃ from the Materials Project", "solid GaO from our own calculations"], "adds_to_formation_energy_eV": 2.26}, "unpaired_electrons": {"+1": 1, "0": 0, "-1": 1, "-2": 0}, "capture_of_a_carrier": {"charge_before": -1, "captures": "hole", "zero_phonon_line_eV": 3.09, "relaxation_energy_eV": null, "mean_phonon_energy_meV": null, "huang_rhys_factor": null, "classical_barrier_to_nonradiative_capture_eV": null, "emission_peak_if_radiative_eV": null, "emission_width_at_300_K_eV": null}}, "ground_state": {"method": "r²SCAN", "program": "our DFT code", "energy_above_hull_meV_per_atom": 10, "magnetic_order": "none"}, "notes_on_the_results": {"notes": ["Aligned by the mean electrostatic potential, HSE06's valence-band top lies 0.81 eV below r²SCAN's, and its conduction-band bottom 0.38 eV above r²SCAN's, whose gap is 4.66 eV with the supercell's settings. Unless it is said below, a deep level stays put while those edges move, so its depth changes by that edge's shift.", "The formation energies and levels are from single points in our DFT code with r²SCAN, at the same k-point, on the structures that VASP relaxed: the perfect cell's and the defect's at charges of +2, +1, 0, −1 and −2. The elements' energies are our DFT code's too, as the chemical potentials are. The structures, the spins, the orbitals that decide which states count and the relaxation that follows a capture are VASP's. So are r²SCAN's own gap and band edges above, and the energy by which the perfect crystal traps a carrier, which therefore compares only roughly with the energies here.", "At a charge of −2, it has 1 B at 1.48 Å and 2 Ga at 2.03 to 2.09 Å, and one O atom has moved 1.0 Å away from it. At a charge of −1, with one unpaired electron and 85% of the atoms' spin on two O, it has 1 B at 1.55 Å and 2 Ga at 2.12 to 2.22 Å. At a charge of 0, it has 1 B at 1.42 Å and 1 O at 1.49 Å, and one O atom has moved 0.9 Å off its site. At a charge of +1, with one unpaired electron and 94% of the atoms' spin on two O, it has 1 O at 1.34 Å, and one Ga atom has moved 1.0 Å away from it.", "These energies put the crystal 10 meV per atom above its competing phases of other formulas, which is within the functional's error, so it is taken as level with them, which narrows the chemical potentials' range or fixes them. From its element at 0 K, whatever else that would form, it costs 1.10 eV less.", "Where a closed shell's last filled and first empty orbitals lay close in energy and were at least partly localised, our DFT code relaxed it in r²SCAN both without spin and as a triplet. For the charge of +2, where they lay 0.03 eV apart, the triplet puts a hole into the valence band, and so isn't counted as a state of the defect; its total energy is 0.60 eV lower than the closed shell's. With the true, wider gap the defect might hold such a triplet, so the spin at +2 is unsure in r²SCAN. No state with opposed spins and no net moment was sought.", "For the charge of +2 the higher spin is passed over only for how its spread carriers are counted. With the true, wider gap the defect might hold them otherwise than in r²SCAN, and that spin might then be the lower. So the energy at a charge of +2 turns on that, and isn't settled. That leaves the list of stable charges unsettled.", "At a charge of −1 the defect can capture a hole from the valence-band top, which frees 3.09 eV. The energy that the atoms then give to phonons is uncertain, since before they move the captured carrier may lie partly in a band, so it isn't given, and nor is what follows from it. Any error in HSE06's gap passes into these energies. The hole is taken from its band's edge, though by this method it first traps itself in this crystal, by 1.03 eV, which would lower the zero-phonon line by as much.", "This method gives each carrier all of its band edge's move from r²SCAN to HSE06, or none of it, though a carrier may really take a part. Carriers that several atoms near the defect share are given none, which may leave the calculated state too low at a charge of +2. So the energy at a charge of +2 turns on that, and isn't settled.", "These numbers aren't settled, and are only for information. The charges that came out stable are +1, 0, −1 and −2. With the Fermi level at the valence-band top, the formation energy came out at 1.40 eV at a charge of +2.", "O₂ is taken as no richer than at 1000 K and 1 bar, and all else is at 0 K. With the Fermi level less than 1.36 eV below the conduction-band bottom its energy is below zero, so it would form until it had pushed the Fermi level back.", "The charge −1 is stable by only 0.06 eV, which is within this method's error, so it may not be stable at all. Each charge's spin was chosen at a k-point that splits degenerate levels, and in PBEsol unless another came close there or a triplet was run as above, so a higher one may be the true one. Only its likeliest places were calculated, so a lower one may have been missed. Only the nearest neighbours are listed, so longer bonds may be left out. HSE06 often makes so wide a gap too narrow, by a few tenths of an eV or, in the widest, by over 2 eV, so levels may lie further from one edge or both than is given, and one just inside the true gap may be missed. The edges' error also passes into the formation energies of charged states, and of those with a shallow or localised carrier."]}, "run_times": {"this_property": ["Our DFT code, r²SCAN single point, 7 runs: from 9 s (28 atoms, 24 k-points) to 2.6 min (85 atoms, 1 k-point, spin-polarised, charged cell) on 4 vCPUs (Intel Xeon), summing to 6.7 min.", "Our DFT code, HSE06 single point with band energies (28 atoms, 24 k-points, bands at 1 k-point): 1.7 min on 16 vCPUs (AMD EPYC).", "Our DFT code, r²SCAN single point with band energies (28 atoms, 48 k-points, bands at 4 k-points): 30 s on 4 vCPUs (AMD EPYC).", "Our DFT code, r²SCAN DFPT Γ-point phonons, permittivity and Born charges with their ground state (28 atoms, 24 k-points, further k-points of its own for the field's response): 82 s on 16 vCPUs (AMD EPYC).", "pydefect, finite-size charge corrections, 18 runs: 2 to 5 s each on 4 vCPUs, summing to 46 s.", "Our DFT code, r²SCAN relaxation of a supercell's atoms, to compare its spins, 2 runs (85 atoms, 1 k-point): 1.9 min (3 steps) and 5.3 min (spin-polarised, 5 steps) on 4 vCPUs (Intel Xeon).", "Its runs, timed or not, include those on the perfect crystal, and any on an element, but not those behind its hull of competing phases."]}}